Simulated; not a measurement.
{"formula": "KCoB4O6F3", "space_group": "P2_1/c", "property": "electric field gradients and quadrupole couplings", "method": {"name": "r²SCAN+U (U = 2.3 eV on Co)", "program": "dft", "known_error": "In our tests on 74 crystals, none a known magnet or with a U, 83 quadrupole couplings lay typically 10% from the measured ones, but small ones can be far off, and in four salts with nearly degenerate d orbitals Fe's Mössbauer splittings were mostly 1.6 to 3 times too large."}, "notes": ["The gradients are for atoms at rest. Vzz is the tensor's principal value of largest size. A coupling is the size of eQVzz/h, for the isotope's tabulated quadrupole moment Q (Stone, IAEA, INDC(NDS)-0833, 2021). A site's number counts its element's sites in the structure's order.", "The gradients are those of the magnetic state, whose order, uneven filling of the orbitals or slight distortion can give a site a gradient or an asymmetry that the structure's symmetry forbids. Where it makes a site's atoms differ, the largest is given. An NQR line leaves out the hyperfine field of that order, which would split it.", "The remaining notes are on the crystal's structure and ground state.", "In our tests on oxides, the gap in r²SCAN with a U missed measured ones by 0.5 eV on average, and was about as often too wide as too narrow.", "r²SCAN+U can choose the wrong magnetic order, or give one to a crystal that really has none."], "caution": "Some of these results are doubtful; see the notes after them.", "structure": {"cell": {"a": 9.113, "b": 7.584, "c": 8.76, "beta": 90.11}, "sites": [["K", "4e", 0.0152, 0.2298, 0.3732], ["Co", "4e", 0.491, 0.2363, 0.3792], ["B", "4e", 0.2952, 0.0807, 0.1223], ["B", "4e", 0.3018, 0.5903, 0.8763], ["B", "4e", 0.3036, 0.0808, 0.626], ["B", "4e", 0.3568, 0.5823, 0.3754], ["O", "4e", 0.3373, 0.0598, 0.2808], ["O", "4e", 0.3444, 0.2494, 0.0628], ["O", "4e", 0.355, 0.5626, 0.0311], ["O", "4e", 0.3573, 0.5665, 0.5306], ["O", "4e", 0.362, 0.0645, 0.7844], ["O", "4e", 0.3642, 0.7455, 0.31], ["F", "4e", 0.1379, 0.0663, 0.1055], ["F", "4e", 0.1459, 0.6187, 0.8781], ["F", "4e", 0.1469, 0.0713, 0.6429]], "relaxed_in": "r²SCAN+U (U = 2.3 eV on Co)", "starting_structure": "a measured one from the Crystallography Open Database"}, "values": {"sites": {"K": {"Vzz_1e21_V_per_m2": 1.28, "asymmetry": 0.86, "isotope": "39K", "quadrupole_coupling_size_MHz": 1.87, "highest_NQR_line_MHz": 1.04}, "Co": {"Vzz_1e21_V_per_m2": 9.71, "asymmetry": 0.3, "isotope": "59Co", "quadrupole_coupling_size_MHz": 98.6, "highest_NQR_line_MHz": 20.9}, "B1": {"Vzz_1e21_V_per_m2": 0.59, "asymmetry": 0.92, "Vzz_axis": "at 19° to its shortest bond (to F)", "isotope": "11B", "quadrupole_coupling_size_MHz": 0.578, "highest_NQR_line_MHz": 0.327}, "B2": {"Vzz_1e21_V_per_m2": 0.56, "asymmetry": 0.91, "Vzz_axis": "at 22° to its shortest bond (to F)", "isotope": "11B", "quadrupole_coupling_size_MHz": 0.546, "highest_NQR_line_MHz": 0.308}, "B3": {"Vzz_1e21_V_per_m2": 0.59, "asymmetry": 0.97, "Vzz_axis": "at 23° to its shortest bond (to F)", "isotope": "11B", "quadrupole_coupling_size_MHz": 0.584, "highest_NQR_line_MHz": 0.334}, "B4": {"Vzz_1e21_V_per_m2": 2.66, "asymmetry": 0.03, "Vzz_axis": "along a", "isotope": "11B", "quadrupole_coupling_size_MHz": 2.61, "highest_NQR_line_MHz": 1.31}, "O1": {"Vzz_1e21_V_per_m2": -9.02, "asymmetry": 0.97, "isotope": "17O", "quadrupole_coupling_size_MHz": 5.58, "highest_NQR_line_MHz": 1.48}, "O2": {"Vzz_1e21_V_per_m2": -9.57, "asymmetry": 0.89, "isotope": "17O", "quadrupole_coupling_size_MHz": 5.93, "highest_NQR_line_MHz": 1.6}, "O3": {"Vzz_1e21_V_per_m2": -10.1, "asymmetry": 0.8, "isotope": "17O", "quadrupole_coupling_size_MHz": 6.26, "highest_NQR_line_MHz": 1.71}, "O4": {"Vzz_1e21_V_per_m2": 8.46, "asymmetry": 0.88, "isotope": "17O", "quadrupole_coupling_size_MHz": 5.23, "highest_NQR_line_MHz": 1.41}, "O5": {"Vzz_1e21_V_per_m2": 8.28, "asymmetry": 0.9, "isotope": "17O", "quadrupole_coupling_size_MHz": 5.13, "highest_NQR_line_MHz": 1.38}, "O6": {"Vzz_1e21_V_per_m2": 8.28, "asymmetry": 0.91, "isotope": "17O", "quadrupole_coupling_size_MHz": 5.12, "highest_NQR_line_MHz": 1.38}, "F1": {"Vzz_1e21_V_per_m2": 14.3, "asymmetry": 0.05}, "F2": {"Vzz_1e21_V_per_m2": 14.0, "asymmetry": 0.05}, "F3": {"Vzz_1e21_V_per_m2": 13.9, "asymmetry": 0.04}}}, "ground_state": {"method": "r²SCAN+U", "program": "dft", "energy_above_hull_meV_per_atom": 0, "magnetic_order": "ferromagnetic", "kind_of_order_is_decided_in_this_method": false}, "notes_on_the_results": {"notes": ["By Löwdin's projections, B1's p orbital along the axis of Vzz holds 0.53 electrons, and the two across it 0.58 each on average; B3's p orbital along the axis of Vzz holds 0.53 electrons, and the two across it 0.59 each on average; B4's p orbital along the axis of Vzz holds 0.50 electrons, and the two across it 0.63 each on average. These counts move charge from anions to cations, so they compare only between sites with like neighbours, and to about 0.03 electron. In our tests an imbalance of under 0.2 electron followed the gradient poorly.", "Where the asymmetry is near 1, Vzz's sign and axis say little.", "The remaining notes are on the crystal's structure and ground state.", "The magnetic order is undecided, since the lowest states are too close to rank with confidence.", "The electrons with a U may settle in several states, and this is the lowest that a search found in this cell."]}, "run_times": {"this_property": ["r²SCAN+U single point with electric field gradients (60 atoms, 75 k-points, spin-polarised): 92 s on 16 vCPUs (AMD EPYC).", "r²SCAN+U single point (60 atoms, 75 k-points, spin-polarised): 2.7 min on 16 vCPUs (AMD EPYC).", "Together these used 68 vCPU-minutes."]}}